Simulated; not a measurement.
{"material": "amorphous SiO₂/largely crystalline HfO₂ with an oxide layer of 50% Al and 50% Zr", "family": "dipole layers between amorphous silica and largely crystalline hafnia", "design": {"dopant": "Al", "codopant": "Zr", "share": 50}, "added_cations_1e14_per_cm2": {"Al": 3.63, "Zr": 3.63}, "method": "Learned potentials made this structure. NEP89 quenched the two films, and PET-MAD relaxed them, and then, with every mass set to 25 u, melted the middle of the stack at 5000 K, held it at 3200 K for 4.5 ps, cooled it to 1400 K in 9 ps and then to 100 K, and relaxed it. r²SCAN at 500 eV (PAW, Γ point, dipole correction) then relaxed it for up to 12 steps, towards 0.12 eV/Å. Atoms tagged 0 stayed where the potentials put them, and those tagged 2 moved as one body. The undoped stacks' and crystalline oxides' values were calculated beforehand in the DFT code, with the same PAW files. A threshold shift is the vacuum step of a blank, which is the same stack with a layer of HfO₂, less this stack's.", "check_against_measurements": "This method missed its check: for six elements, differences between mean shifts were 0.32 V off, where 0.25 was allowed and predicting no change gives 0.44. That supports a large change's direction, and not its size. The other quantities are unchecked. Measured with Al alone, in other stacks: +40 mV for each 10¹⁴/cm² (Suarez-Segovia et al., IEEE Electron Device Letters), and +0.12 V for 0.56 nm of its oxide (Zheng et al., IEEE Transactions on Electron Devices, 2022). No measured shift was compared for Zr.", "limits": "There is no silicon channel, gate metal or fixed charge, and the layer was put at the interface by hand. The potentials have no explicit long-range electrostatics. PET-MAD's energies favour large dipoles more than r²SCAN's do, so it probably exaggerates differences between layers. The slab's free faces can set its gap. The melt's height is fixed by an assumed volume for each oxide, which the added thickness mostly repeats.", "note": "This is one small glass. Its step scatters from glass to glass by 0.6 to 1.2 V, depending on the layer, so only the mean of many is a prediction. A state's shares are as the DFT code divides it among the atoms, and another division would give other shares.", "zero_of_the_shifts": "The blank only adds HfO₂ to HfO₂, which should shift nothing, yet its vacuum step lies 0.26 ± 0.05 V from that of the stack with no layer, for an unknown cause. So the zero of these shifts is unsure by about that much, and those from the blank were mostly more negative than the measured ones.", "threshold_shift_of_all_cells_V": {"mean": 0.092, "standard_error": 0.076, "cells": 128, "mean_from_the_stack_with_no_layer": 0.357}, "r2SCAN": {"vacuum_step_hafnia_less_silica_eV": -1.453, "slab_gap_eV": 4.11, "highest_filled_state_shares": {"O": 0.94, "Si": 0.0, "Hf": 0.05, "Zr": 0.01, "Al": 0.0}, "lowest_empty_state_shares": {"O": 0.41, "Si": 0.0, "Hf": 0.59, "Zr": 0.01, "Al": 0.0}, "threshold_shift_V": -0.388, "largest_force_left_eV_per_angstrom": 0.112, "dopants": {"Al": {"effective_coordination_number": 4.1, "oxygen_bond_angstrom": 1.785, "share_of_its_oxygens_on_Si": 0.56, "share_of_its_oxygens_on_Hf": 0.5}, "Zr": {"effective_coordination_number": 4.96, "oxygen_bond_angstrom": 2.071, "share_of_its_oxygens_on_Si": 0.12, "share_of_its_oxygens_on_Hf": 0.76}}, "Si_O_Si_bridges": 42, "oxygens_on_one_Si": 12, "O_O_bonds": 0}, "structure_from_the_learned_potentials": {"cell_angstrom": [10.5, 10.5, 29.0], "elements": "O Si O Si O O Si Si O Si O Si O O O O Si O O O O Si Si O O O Si O O O O O Si O O O O Si O O O O Si O O Si Si Si O O O Si O O Si O O O O O O Si Si O O O O O Si Si Si Si O Hf O O Hf O O O Hf Hf O O O Hf O Hf O Hf O O Hf O O O O Hf O O O O O Hf Hf O O Hf Hf O O Hf Hf O Hf O O Hf O O O O O O O O Hf O Hf O Hf O O O O O O Hf O O O Hf Hf Hf Zr Zr O O Al O Al O O O Al O O O Al O Zr O O Zr O O", "tags": "0011100001111100010101111001100101010111011010111111001101100000000000111122222221121211112122221211111121212222222221211112222111221212111121111111111111111111111111", "positions_angstrom": [[10.264, 2.8, 5.489], [2.263, 7.018, 7.033], [3.176, 5.836, 13.393], [7.488, 0.324, 12.33], [3.945, 7.313, 10.84], [3.798, 2.827, 8.278], [10.419, 5.594, 7.528], [8.931, 3.667, 5.997], [3.517, 6.931, 6.03], [3.667, 7.23, 14.14], [5.446, 1.684, 9.948], [4.238, 2.732, 9.819], [7.145, 3.692, 10.905], [4.652, 9.771, 10.774], [2.628, 7.058, 8.613], [5.298, 7.05, 7.854], [6.586, 6.3, 8.446], [8.79, 9.93, 12.87], [7.691, 7.498, 8.511], [9.148, 6.624, 10.634], [1.378, 5.684, 6.85], [10.334, 0.045, 12.8], [4.684, 8.455, 11.733], [9.114, 2.317, 9.886], [0.387, 0.064, 11.269], [4.754, 1.205, 6.336], [3.985, 2.627, 6.674], [7.127, 10.426, 10.788], [2.714, 1.051, 13.047], [5.816, 10.239, 8.307], [1.142, 0.468, 6.119], [0.633, 9.639, 13.929], [9.658, 3.0, 8.559], [2.038, 3.682, 12.712], [2.437, 2.69, 6.125], [0.432, 5.756, 13.193], [10.167, 6.987, 8.305], [6.008, 4.8, 11.042], [4.633, 4.161, 10.475], [6.161, 8.053, 12.196], [7.506, 3.908, 5.211], [1.47, 8.349, 10.568], [5.767, 0.102, 9.913], [3.308, 9.922, 7.429], [9.589, 3.976, 11.835], [5.055, 7.336, 6.266], [0.502, 9.527, 9.999], [9.07, 7.542, 9.351], [6.376, 5.951, 9.995], [8.18, 1.797, 12.306], [9.479, 9.045, 9.746], [1.872, 5.277, 12.566], [1.452, 8.335, 6.525], [1.031, 9.946, 8.525], [2.471, 7.125, 10.217], [3.069, 2.24, 10.813], [5.306, 8.948, 6.043], [1.863, 5.81, 11.017], [5.914, 5.312, 12.593], [5.923, 6.235, 5.401], [10.247, 4.506, 8.711], [1.723, 9.815, 7.104], [6.281, 4.722, 5.972], [6.855, 5.044, 7.462], [4.933, 3.802, 6.044], [8.547, 2.899, 7.38], [9.44, 5.187, 6.307], [0.447, 2.175, 7.974], [0.943, 2.064, 6.404], [4.836, 10.209, 7.001], [3.065, 2.462, 12.417], [8.529, 2.959, 11.255], [10.278, 7.455, 15.442], [8.924, 9.413, 19.011], [0.588, 6.427, 23.726], [0.583, 8.869, 23.787], [9.338, 2.481, 23.364], [2.334, 6.476, 21.767], [4.084, 6.426, 23.724], [2.335, 1.229, 21.783], [2.334, 7.722, 23.356], [5.238, 4.457, 14.515], [5.693, 0.443, 17.942], [9.334, 9.201, 21.974], [7.564, 7.828, 14.798], [5.837, 2.481, 23.365], [7.454, 2.674, 20.276], [5.997, 1.452, 19.621], [1.01, 6.228, 17.843], [2.19, 6.621, 19.616], [5.832, 6.48, 21.766], [6.248, 0.388, 13.347], [0.587, 5.064, 22.249], [2.335, 3.947, 21.967], [7.586, 8.869, 23.789], [0.585, 3.626, 23.783], [9.033, 7.477, 19.309], [9.335, 7.725, 23.357], [6.295, 3.022, 17.931], [7.557, 10.431, 20.101], [8.999, 3.892, 18.52], [4.962, 8.338, 16.895], [7.014, 5.271, 15.273], [1.39, 7.932, 16.729], [4.085, 10.316, 22.265], [2.44, 8.228, 18.5], [9.338, 6.477, 21.77], [2.816, 1.818, 19.889], [7.586, 10.317, 22.267], [5.837, 3.952, 21.97], [7.586, 1.184, 23.742], [2.336, 2.479, 23.365], [0.585, 10.316, 22.266], [9.339, 3.947, 21.965], [7.588, 5.063, 22.246], [0.588, 1.182, 23.742], [4.083, 8.867, 23.785], [9.262, 2.219, 19.783], [4.086, 1.181, 23.74], [0.754, 1.614, 16.048], [3.765, 5.537, 19.525], [0.215, 10.133, 19.808], [6.385, 5.628, 17.825], [5.836, 9.205, 21.977], [7.589, 3.626, 23.78], [5.836, 1.233, 21.783], [5.834, 7.723, 23.356], [4.377, 2.947, 19.605], [1.897, 0.518, 14.743], [9.212, 1.054, 18.204], [4.085, 5.063, 22.248], [2.334, 9.202, 21.974], [9.226, 3.638, 15.403], [9.336, 1.228, 21.784], [10.304, 9.321, 17.262], [7.583, 6.429, 23.72], [2.107, 9.838, 16.373], [4.163, 10.143, 17.139], [7.793, 8.778, 17.209], [8.775, 5.849, 16.877], [4.085, 3.624, 23.781], [7.657, 3.982, 16.836], [0.758, 0.584, 17.904], [9.75, 5.778, 18.712], [4.826, 4.418, 18.134], [8.938, 9.2, 15.558], [2.698, 7.411, 15.373], [0.869, 2.217, 19.363], [5.342, 1.497, 14.338], [0.084, 1.494, 13.549], [6.732, 6.9, 13.368], [8.372, 6.161, 13.144], [6.243, 2.833, 15.124], [5.198, 6.777, 14.58], [9.764, 1.988, 15.058], [0.649, 5.333, 20.155], [3.75, 8.497, 13.121], [8.732, 0.62, 15.405], [9.58, 5.681, 11.952], [2.765, 0.931, 18.122], [9.29, 5.795, 14.893], [4.223, 4.533, 16.243], [4.462, 2.822, 13.294], [6.525, 7.263, 16.547], [4.158, 0.334, 20.223], [4.11, 0.667, 15.356]]}, "structure_after_r2SCAN": {"cell_angstrom": [10.5, 10.5, 29.0], "elements": "O Si O Si O O Si Si O Si O Si O O O O Si O O O O Si Si O O O Si O O O O O Si O O O O Si O O O O Si O O Si Si Si O O O Si O O Si O O O O O O Si Si O O O O O Si Si Si Si O Hf O O Hf O O O Hf Hf O O O Hf O Hf O Hf O O Hf O O O O Hf O O O O O Hf Hf O O Hf Hf O O Hf Hf O Hf O O Hf O O O O O O O O Hf O Hf O Hf O O O O O O Hf O O O Hf Hf Hf Zr Zr O O Al O Al O O O Al O O O Al O Zr O O Zr O O", "tags": "0011100001111100010101111001100101010111011010111111001101100000000000111122222221121211112122221211111121212222222221211112222111221212111121111111111111111111111111", "positions_angstrom": [[10.264, 2.8, 5.489], [2.263, 7.018, 7.033], [3.089, 5.837, 13.338], [7.407, 0.326, 12.315], [3.898, 7.285, 10.822], [3.798, 2.827, 8.278], [10.419, 5.594, 7.528], [8.931, 3.667, 5.997], [3.517, 6.931, 6.03], [3.563, 7.253, 14.064], [5.403, 1.675, 9.979], [4.203, 2.724, 9.814], [7.107, 3.7, 10.863], [4.587, 9.766, 10.723], [2.628, 7.058, 8.613], [5.298, 7.05, 7.854], [6.586, 6.3, 8.446], [8.724, 9.938, 12.844], [7.691, 7.498, 8.511], [9.147, 6.639, 10.61], [1.378, 5.684, 6.85], [10.268, 0.079, 12.739], [4.62, 8.454, 11.683], [9.08, 2.298, 9.864], [0.335, 0.071, 11.222], [4.754, 1.205, 6.336], [3.985, 2.627, 6.674], [7.077, 10.403, 10.778], [2.602, 1.019, 12.94], [5.816, 10.239, 8.307], [1.142, 0.468, 6.119], [0.545, 9.698, 13.889], [9.658, 3.0, 8.559], [1.965, 3.665, 12.675], [2.437, 2.69, 6.125], [0.357, 5.748, 13.132], [10.167, 6.987, 8.305], [5.958, 4.793, 10.994], [4.583, 4.161, 10.445], [6.092, 8.054, 12.142], [7.506, 3.908, 5.211], [1.423, 8.33, 10.565], [5.725, 0.098, 9.904], [3.308, 9.922, 7.429], [9.55, 3.946, 11.796], [5.055, 7.336, 6.266], [0.477, 9.518, 9.979], [9.067, 7.552, 9.333], [6.352, 5.959, 9.985], [8.085, 1.803, 12.276], [9.453, 9.063, 9.703], [1.793, 5.258, 12.515], [1.452, 8.335, 6.525], [1.031, 9.946, 8.525], [2.425, 7.109, 10.204], [2.983, 2.25, 10.744], [5.306, 8.948, 6.043], [1.809, 5.782, 10.967], [5.806, 5.311, 12.528], [5.923, 6.235, 5.401], [10.247, 4.506, 8.711], [1.723, 9.815, 7.104], [6.281, 4.722, 5.972], [6.855, 5.044, 7.462], [4.933, 3.802, 6.044], [8.547, 2.899, 7.38], [9.44, 5.187, 6.307], [0.447, 2.175, 7.974], [0.943, 2.064, 6.404], [4.836, 10.209, 7.001], [2.973, 2.437, 12.347], [8.475, 2.946, 11.219], [10.117, 7.52, 15.273], [8.708, 9.473, 18.792], [0.344, 6.402, 23.459], [0.339, 8.843, 23.52], [9.094, 2.456, 23.098], [2.09, 6.451, 21.5], [3.84, 6.4, 23.457], [2.091, 1.203, 21.516], [2.09, 7.697, 23.089], [5.094, 4.457, 14.394], [5.538, 0.467, 17.692], [9.09, 9.176, 21.707], [7.467, 7.814, 14.656], [5.593, 2.455, 23.098], [7.235, 2.678, 20.096], [5.796, 1.472, 19.374], [0.786, 6.327, 17.664], [2.003, 6.659, 19.387], [5.588, 6.455, 21.499], [6.172, 0.371, 13.337], [0.343, 5.038, 21.982], [2.091, 3.921, 21.701], [7.342, 8.844, 23.522], [0.341, 3.6, 23.517], [8.794, 7.546, 19.114], [9.091, 7.699, 23.09], [6.093, 3.042, 17.77], [7.289, 10.407, 19.861], [8.762, 3.978, 18.37], [4.844, 8.351, 16.787], [6.873, 5.283, 15.11], [1.197, 8.006, 16.547], [3.841, 10.29, 21.998], [2.338, 8.28, 18.297], [9.094, 6.451, 21.503], [2.609, 1.878, 19.682], [7.342, 10.291, 22.0], [5.593, 3.926, 21.703], [7.342, 1.158, 23.475], [2.092, 2.453, 23.098], [0.341, 10.29, 21.999], [9.095, 3.921, 21.699], [7.344, 5.038, 21.98], [0.344, 1.156, 23.475], [3.839, 8.842, 23.518], [9.068, 2.33, 19.61], [3.842, 1.156, 23.474], [0.62, 1.727, 15.924], [3.551, 5.542, 19.347], [0.032, 10.146, 19.619], [6.191, 5.627, 17.645], [5.592, 9.18, 21.711], [7.345, 3.6, 23.513], [5.592, 1.207, 21.516], [5.59, 7.698, 23.089], [4.184, 2.984, 19.434], [1.818, 0.611, 14.683], [9.003, 1.129, 18.064], [3.841, 5.037, 21.982], [2.09, 9.176, 21.707], [9.099, 3.699, 15.293], [9.092, 1.202, 21.517], [10.121, 9.403, 17.074], [7.339, 6.403, 23.453], [1.925, 9.894, 16.258], [3.949, 10.095, 17.129], [7.64, 8.857, 16.997], [8.563, 5.929, 16.731], [3.84, 3.599, 23.514], [7.463, 3.996, 16.679], [0.551, 0.665, 17.737], [9.53, 5.859, 18.551], [4.623, 4.435, 17.957], [8.802, 9.272, 15.341], [2.565, 7.461, 15.266], [0.662, 2.285, 19.189], [5.237, 1.478, 14.318], [-0.009, 1.549, 13.431], [6.632, 6.867, 13.289], [8.26, 6.116, 13.023], [6.129, 2.85, 15.048], [5.082, 6.792, 14.506], [9.648, 2.062, 14.917], [0.453, 5.336, 19.914], [3.665, 8.516, 13.048], [8.616, 0.709, 15.284], [9.519, 5.647, 11.894], [2.547, 1.052, 17.91], [9.147, 5.829, 14.792], [4.025, 4.504, 16.073], [4.37, 2.778, 13.219], [6.408, 7.295, 16.412], [3.919, 0.318, 19.926], [3.961, 0.664, 15.301]]}, "run_times": ["melt and quench of 2 cells with the learned potential PET-MAD, 64 runs (166 atoms): 2,160 to 4,729 s each on 4 vCPUs (Intel Xeon).", "r²SCAN relaxation, 128 runs (166 atoms): 83 to 837 s each on 16 vCPUs (AMD EPYC, Intel Xeon).", "HSE06 single point, 4 runs (166 atoms): 379 to 714 s each on 16 vCPUs (AMD EPYC, Intel Xeon)."]}